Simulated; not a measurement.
{"formula": "SrAgAsO4", "space_group": "Imma", "property": "band gap", "method": {"name": "HSE06, without phonons or spin–orbit coupling, but for the values that name the coupling", "program": "dft", "known_error": "In our tests on 80 compounds of Cu or Ag, HSE06 missed the measured gap by 0.35 eV on average, and was usually too narrow."}, "structure": {"cell": {"a": 5.99, "b": 7.963, "c": 8.623}, "sites": [["Ag", "4c", 0.25, 0.25, 0.25], ["Sr", "4a", 0, 0, 0], ["As", "4e", 0, 0.25, 0.6116], ["O", "8h", 0, 0.0706, 0.7119], ["O", "8i", 0.2351, 0.25, 0.494]], "relaxed_in": "r²SCAN", "starting_structure": "a calculated one from the Alexandria database"}, "values": {"band_gap_eV": 3.06, "gap_type": "direct", "valence_top_at": "Γ", "conduction_bottom_at": "Γ", "least_direct_gap_eV": 3.06, "band_gap_with_spin_orbit_eV": 3.05}, "ground_state": {"method": "r²SCAN", "program": "dft", "energy_above_hull_meV_per_atom": 90, "band_gap_eV": 2.04, "magnetic_order": "none"}, "notes_on_the_results": {"notes": ["The gap with spin–orbit coupling is HSE06's, less the 0.01 eV that the coupling takes from the gap in r²SCAN on this structure."]}, "run_times": {"this_property": ["HSE06 single point with band energies (14 atoms, 45 k-points, bands at 2 k-points): 19 s on 16 vCPUs (AMD EPYC).", "r²SCAN+SOC single point with band energies (14 atoms, 45 k-points, with a search for the band edges over many further k-points): 14 s on 16 vCPUs (AMD EPYC).", "Together these used 8.8 vCPU-minutes.", "Of these, the runs added for a study of the band edges with spin–orbit coupling (methods run: r²SCAN+SOC) used 3.7 vCPU-minutes.", "A calculation may also rest on runs that weren't added for it."]}}